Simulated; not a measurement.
{"step": "Mo(N(CH3)2)4* → Mo(CH3NCH2)(N(CH3)2)3* + H*", "covered_by": "Cl*, 10 in the cell, or 6.1 a nm²", "face": "tetragonal MoSi₂(112)", "about": "Part of a network of reactions for the thermal atomic layer deposition of MoSi2 on itself. The slab was cut from the crystal at rev-vdW-DF2's lattice (a = 3.215, c = 7.867 Å), and is 8.3 Å thick, with its lowest 57% of atoms held and Si outermost. In rev-vdW-DF2 it had the lowest surface energy of 19 endings of 9 low-index faces that aren't polar, each in its smallest cell, at chemical potentials midway between those of the film's equilibria with its two neighbouring solids. In rev-vdW-DF2's tests of this slab with Cl, CO and an adatom, a finer k-mesh than the energies' moved an energy of adsorption by up to 0.02 eV (1.8%), a wider cell (where the site was the same) by 0.03 eV (2.3%), and more held layers by 0.09 eV (7.4%), where the percentages are of those energies' mean size. Its outer atoms shift off their symmetric places, in patterns that lie within 0.02 eV a cell of one another. The film is taken to be this form of the crystal, though it may grow in another, or be amorphous.", "method": "Plane-wave PAW DFT in our DFT code. rev-vdW-DF2 made the structures and vibrations, from starts that learned potentials proposed, and r²SCAN+rVV10, optB88-vdW and RPBE are single points on those structures. optB88-vdW is close kin to rev-vdW-DF2, so their agreement shows little. RPBE has no dispersion, so it binds large fragments too weakly, to the slab and to each other. A star marks what is adsorbed. Energies are electronic, with no zero-point energy unless they say so. PET-MAD ran with D3 dispersion. The slab is Mo32Si80, with its lowest 64 atoms held, in a cell of 1.65 nm² by 30 Å, with a dipole correction. Its k-mesh is 2×2 shifted for structures and 2×2 shifted for energies, which are extrapolated from a Gaussian smearing of 0.2 eV. Each energy had a search for lower electronic states. rev-vdW-DF2's also tested for a magnet, and the other methods have spin only where it found one. In a bond or a structure the slab's atoms are marked (s) and the layer's (l), and z is from the slab's highest atom under the layer alone. Atoms count as bonded within 1.22 times the sum of their covalent radii plus 0.1 Å, and hollows of different stacking aren't told apart. Wavenumbers are with the slab held still, so by the reduced mass the stretch of a bond to one of its atoms is too low, by up to about half where that atom is much the lighter. The layer is held still too, so the stretch of a heavy atom's bond to one of its light atoms can be several times too low. The layer's copies are spectators, and whatever the equation names is added to them. Every structure has that same count, which stay whole on the slab but are arranged anew, and its energy is taken against the layer alone, as its own search arranged it, which needn't be the lowest way. What is added can squeeze the spectators into the rest of a small cell, which can cost more than on a wide face at this coverage. Only a metal atom that is added, bare or in a complex, may bond to spectators, and not if one of its ligands is their like. Any other bond to one counts as another species, and so as another step. Whether such a layer would form, or last at a process's temperature, isn't tested here. Each reactant and product is at its lowest found, in a cell of its own with the whole layer. But Mo(N(CH3)2)4* was sought by landing the free molecule, so a lower form may lie behind a barrier. A path may pass through such a form, and the values still count from the given one.", "the_layer_alone_in_rev-vdW-DF2": {"copies_by_their_bonds": {"Cl to 1 Si": 8, "Cl to 1 Mo and 1 Si": 2}, "it_rebuilds_the_face": "It moves atoms of the slab by up to about 1.4 Å."}, "search": "The learned potential PET-MAD began 18 scans and 40 guesses with the bonds half made, tried tops in 112 further arrangements of the spectators, and refined the lowest. A further search put DFT's top on the clean face among the spectators. DFT tried only the lowest few paths, and a lower one may exist. Moves between sites, of the spectators too, are taken to be faster than the step.", "known_errors": ["Against 15 barriers of small molecules on Ru, Rh, Ir and NiAl, derived from measurements (three are those of functionals that match molecular beams, one of them RPBE), the mean absolute error was 0.41 eV (46% of the mean size) in rev-vdW-DF2, 0.50 (55%) in r²SCAN+rVV10, 0.35 (39%) in optB88-vdW and 0.16 (18%) in RPBE. On average rev-vdW-DF2 put the 7 from the gas 0.56 eV (77%) too low, the 5 splittings on the surface 0.29 eV (31%) too low and the 3 recombinations 0.28 eV (22%) too high. In rev-vdW-DF2, 29 differences between them of over 0.2 eV (0.87 on average) were 58% off, and 86% had the right sign. So rev-vdW-DF2 missed our pass mark (0.2 eV and 25%, with differences under 50% off and 85% right in sign). RPBE met it. Trends between faces are barely tested. No measured case had a halogen, a precursor or a large ligand, or was on Mo or a silicide.", "In all 26 whole reactions that were checked against tabulated enthalpies (of metal halides, carbonyls and RuO₄), all four methods put the way from the gaseous precursor to the film too far uphill, by a mean 1.6 to 1.9 eV a molecule (47% to 57% of the mean size). Their spread doesn't show this error, and how it's shared among the steps is unknown.", "That check is of clean faces. Among spectators only two values were checked, water's binding among O on Ru and CO's barrier to burning among O on Rh (with 0.44 of a layer, against the measured 0.5), and the mean absolute error was 0.18 eV (20% of the mean size) in rev-vdW-DF2, 0.33 (37%) in r²SCAN+rVV10, 0.18 (21%) in optB88-vdW and 0.27 (30%) in RPBE. These are too few for a pass.", "A lower arrangement may exist. A fragment that is no step's reactant has seldom had such a start.", "Of 161 random states and tops on covered faces, a search twice as long from another seed found one lower by over 0.1 eV for 29 (18%), by 1.12 eV at most, and only a higher one for 25. It found one for 1 of the 2 that had none.", "In 14 random cases with no spin in the narrower cells, VASP's r²SCAN+rVV10 gave the saddles' heights over their two ends within 0.008 eV of this program's on average (1.0% of their mean size), and 0.04 eV at worst."], "outcome": "The top is a saddle that was converged on DFT's forces, with a negative curvature along its mode. DFT relaxations from its two sides gave the structures before and after it. Those could stop at 0.05 eV/Å, so either may be a shelf and no true minimum.", "top_above_the_reactants_eV": {"covered": {"rev-vdW-DF2": 1.18, "r²SCAN+rVV10": 1.21, "optB88-vdW": 1.34, "RPBE": 4.49, "range": "3.31 eV, 161% of their mean size (0.16 eV without RPBE)"}, "clean": {"rev-vdW-DF2": 1.21, "r²SCAN+rVV10": 1.2, "optB88-vdW": 1.2, "RPBE": 1.21}}, "top_above_the_free_molecule_eV": {"covered": {"rev-vdW-DF2": -0.66, "r²SCAN+rVV10": -0.89, "optB88-vdW": -0.76, "RPBE": 4.0, "range": "4.89 eV, 310% of their mean size (0.23 eV without RPBE)", "signs": "differ, but only by RPBE's"}, "clean": {"rev-vdW-DF2": -1.94, "r²SCAN+rVV10": -2.22, "optB88-vdW": -1.99, "RPBE": 0.92}}, "rise_of_the_top_from_the_clean_face_eV": {"rev-vdW-DF2": 1.28, "r²SCAN+rVV10": 1.33, "optB88-vdW": 1.23, "RPBE": 3.08, "range": "1.85 eV, 107% of their mean size (0.10 eV without RPBE)", "signs": "agree"}, "rates": {"about": "By transition-state theory, at kT/h over the highest in free energy of the top and the two sides, with no tunnelling, diffusion or count of equivalent paths. Where two fragments meet, a constant is per site, and is to be multiplied by both coverages. The adsorbate's atoms vibrate harmonically on a rigid slab, with imaginary modes and those under 50 cm⁻¹ raised to that, which understates the entropy of what is loosely bound. They leave out the layer's own vibrations and the entropy of its arrangements. The products apart have no energy here, so no rise to them is counted.", "°C": [200, 300, 400], "forward": {"rev-vdW-DF2_zero_point_change_to_the_top_eV": -0.03, "rev-vdW-DF2_prefactor_over_the_top_at_300_°C_per_s": "1.4e+08", "log10_rate_constant_per_s": {"rev-vdW-DF2": [-4.0, -2.0, -0.5], "r²SCAN+rVV10": [-4.3, -2.2, -0.8], "optB88-vdW": [-5.7, -3.4, -1.7], "RPBE": [-39.2, -31.0, -25.3], "range": [35.2, 29.0, 24.8], "range_without_RPBE": [1.7, 1.4, 1.2]}}, "from_the_gas": {"about": "Of an ideal gas that is trapped at every collision, and then either leaves or takes this step, on 15 sites a nm². It assumes a free way to where the path begins, which may be a ready hole in the layer, so the real chance may be orders of magnitude lower.", "collisions_per_site_and_s_at_10_Pa": [4900.0, 4400.0, 4100.0], "log10_chance_per_collision_if_the_way_in_is_free": {"rev-vdW-DF2": [-4.3, -5.4, -6.1], "r²SCAN+rVV10": [-1.9, -3.4, -4.4], "optB88-vdW": [-3.3, -4.5, -5.4], "RPBE": [-53.9, -46.4, -41.0], "range": [52.0, 43.0, 36.6], "range_without_RPBE": [2.4, 2.0, 1.7]}}}, "in_rev-vdW-DF2": {"apart": {"Mo(N(CH3)2)4*": "it lies clear of the slab"}, "along_the_path": {"before": {"eV_against_the_top_on_the_structures_mesh": -1.14, "parting_C2–H4_Å": 1.1, "bonded": "Mo to 1 Mo and 2 Si; N to 1 Si (×2)"}, "top": {"eV_against_the_top_on_the_structures_mesh": 0.0, "parting_C2–H4_Å": 1.63, "bonded": "Mo to 1 Mo and 2 Si; H to 1 Mo; N to 1 Si (×2)"}, "after": {"eV_against_the_top_on_the_structures_mesh": -0.29, "parting_C2–H4_Å": 2.51, "bonded": "Mo to 1 Mo and 2 Si; H to 1 Mo and 1 Si; N to 1 Si (×2)"}}, "at_the_top": {"bonds_to_the_slab_Å": {"Mo1–Mo(s)": [2.83], "Mo1–Si(s)": [2.85, 2.89], "H4–Mo(s)": [2.01], "N24–Si(s)": [1.84], "N33–Si(s)": [1.83]}, "own_bonds_Å": {"Mo1–N6": 2.02, "C2–N6": 1.34, "N6–C7": 1.48, "Mo1–N15": 1.97, "C11–N15": 1.45, "N15–C16": 1.46, "Mo1–N24": 2.26, "C20–N24": 1.49, "N24–C25": 1.48, "Mo1–N33": 2.35, "C29–N33": 1.48, "N33–C34": 1.48}, "bader_charge_e": -0.54, "bader_charges_e": {"Mo1": 1.41, "C2": 0.42, "N6": -1.12, "C7": 0.29, "C11": 0.33, "N15": -1.02, "C16": 0.33, "C20": 0.28, "N24": -1.37, "C25": 0.28, "C29": 0.3, "N33": -1.37, "C34": 0.29}, "work_function_eV": {"the_layer_alone": 5.62, "with_it": 4.16}, "wavenumbers_cm-1": "972i 76 95 101 107 117 126 147 155 162 190 206 215 220 224 235 244 250 258 264 273 290 296 304 311 314 328 332 336 358 367 387 400 443 466 521 525 543 547 573 696 885 896 901 932 948 995 1003 1023 1042 1065 1068 1070 1072 1090 1097 1100 1123 1128 1130 1135 1193 1203 1215 1238 1343 1378 1379 1380 1383 1399 1403 1406 1413 1417 1423 1424 1432 1433 1435 1442 1445 1448 1452 1457 1461 1463 1465 2877 2892 2905 2913 2928 2937 2937 2938 2946 2989 2991 2995 3000 3001 3016 3029 3053 3054 3057 3069 3079 3109 3121", "to_the_nearest_spectators_Å": ["H3–Cl(l) 2.40", "H9–Cl(l) 2.47", "H32–Cl(l) 2.55"], "structure_Å": "Mo1 0.00 0.00 0.96; C2 2.59 -1.44 1.20; H3 3.32 -2.04 1.75; H4 2.62 -2.39 -0.13; H5 2.95 -0.68 0.51; N6 1.40 -1.21 1.77; C7 1.18 -1.95 3.03; H8 1.89 -1.58 3.79; H9 1.35 -3.02 2.88; H10 0.16 -1.80 3.39; C11 -2.00 1.67 2.50; H12 -2.38 1.75 1.47; H13 -1.77 2.69 2.86; H14 -2.81 1.27 3.14; N15 -0.83 0.82 2.54; C16 -0.32 0.74 3.90; H17 -0.27 1.75 4.35; H18 -1.00 0.15 4.55; H19 0.68 0.30 3.95; C20 -2.84 -1.29 1.77; H21 -3.26 -0.34 1.43; H22 -2.63 -1.22 2.85; H23 -3.58 -2.08 1.60; N24 -1.58 -1.61 1.06; C25 -1.22 -3.01 1.41; H26 -1.97 -3.70 1.00; H27 -1.23 -3.13 2.50; H28 -0.24 -3.28 1.02; C29 2.63 1.67 2.01; H30 2.33 1.54 3.06; H31 3.20 0.79 1.71; H32 3.29 2.55 1.95; N33 1.42 1.87 1.18; C34 0.75 3.08 1.70; H35 1.38 3.97 1.52; H36 -0.22 3.22 1.21; H37 0.59 2.99 2.78; Mo(s) 0.07 0.15 -1.87; Si(s) -1.82 -1.38 -0.75; Si(s) 1.49 1.88 -0.65; Mo(s) 3.29 -3.04 -1.90; Cl(l) 5.66 -2.45 1.48; Cl(l) 1.88 -4.94 1.41; Cl(l) 4.15 4.29 0.29"}}, "notes": ["Mo(N(CH3)2)4* is bound differently on the clean face (Mo to 1 Mo and 3 Si; N to 1 Si (×2)), so the two faces' values are of unlike states."], "doubts": ["The barrier to getting through the layer from the gas has no estimate here, and may be what limits this step.", "Some of these results are doubtful; see the notes after them."], "notes_on_the_results": {"doubts": ["Mo(N(CH3)2)4*, with the layer, moves an atom of the slab by about 1.35 Å, so it doesn't simply lie on the face as that was cut.", "Mo(N(CH3)2)4* has no bond to the surface, but a Bader charge of +0.77 e in rev-vdW-DF2. The energy of such a transfer of charge depends on the cell's area, and these functionals tend to overstate it.", "In rev-vdW-DF2 1 of 6 starts of Mo(N(CH3)2)4* on the clean face didn't stay as they were. The lowest of those became Mo(N(CH3)2)3* + N(CH3)2*, 0.16 eV below the given state, which may be short-lived.", "The top, with the layer, moves an atom of the slab by about 1.83 Å, so it doesn't simply lie on the face as that was cut."]}, "run_times": ["a search for a fragment's layers with the learned potential PET-MAD (136 atoms): 4,446 s on 16 vCPUs (AMD EPYC).", "anneals by molecular dynamics, and relaxations with a learned potential, and not DFT (122 atoms): 77 s on one shared H100.", "relaxations with a learned potential, and not DFT (122 atoms): 1 s on one shared H100.", "rev-vdW-DF2 relaxation of a slab in our DFT code, 5 runs (122 atoms): 123 to 254 s each on 16 vCPUs (AMD EPYC, Intel Xeon).", "rev-vdW-DF2 single point on a slab in our DFT code, with a search for lower electronic states, 4 runs (122 to 159 atoms): 43 to 375 s each on 16 vCPUs (AMD EPYC).", "a search for a fragment's poses with the learned potential PET-MAD (149 atoms): 2,435 s on 16 vCPUs (AMD EPYC).", "a search for a step's saddles with the learned potential PET-MAD, 3 runs (149 to 159 atoms): 1,228 to 4,046 s each on 16 vCPUs (AMD EPYC, Intel Xeon).", "a search for a fragment's poses among spectators with the learned potential PET-MAD (159 atoms): 3,022 s on 16 vCPUs (AMD EPYC).", "rev-vdW-DF2 search for a saddle and its ends in our DFT code, with the learned potential PET-MAD choosing the steps, 2 runs (159 atoms): 3,038 to 4,638 s each on 16 vCPUs (AMD EPYC, Intel Xeon).", "r²SCAN+rVV10 single point on a slab in our DFT code, with a search for lower electronic states, 2 runs (122 to 159 atoms): 165 to 348 s each on 16 vCPUs (AMD EPYC, Intel Xeon).", "optB88-vdW single point on a slab in our DFT code, with a search for lower electronic states, 2 runs (122 to 159 atoms): 45 to 104 s each on 16 vCPUs (AMD EPYC, Intel Xeon).", "RPBE single point on a slab in our DFT code, with a search for lower electronic states, 2 runs (122 to 159 atoms): 34 to 82 s each on 16 vCPUs (AMD EPYC, Intel Xeon).", "rev-vdW-DF2 force constants of an adsorbate by finite differences in our DFT code, 7 runs (159 atoms): 1,694 to 3,317 s each on 16 vCPUs (AMD EPYC, Intel Xeon)."]}